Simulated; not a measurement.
{"formula": "WFe4Pt", "space_group": "F-43m", "property": "surface energy and work function", "of": {"face": "(1 1 1)", "terminations": ["Pt, with Fe at 0.50 Å beneath it as cut", "3 Fe, with W at 1.45 Å beneath it as cut"]}, "method": {"name": "r²SCAN on a slab", "program": "dft", "known_error": "In our r²SCAN tests on four faces of Fe and Ni, work functions were 0.25 to 1.0 eV too low, and Fe's mean surface energy matched measurement; other magnets' are untested."}, "notes": ["The slab was started in the crystal's magnetic order, and no other was tried at the face.", "The surface stress is rough: in our test on one face of a metal, it went from 0.8 to 1.9 N/m with the mesh and the thickness.", "The moments are sizes, for each element's outermost atoms, however deep those lie. Each is within a sphere whose radius is about 0.4 of its atom's shortest bond, so a change in that bond at the face changes the value by that alone.", "The cut breaks 30.6 Fe–Pt (2.79 Å), 15.3 Fe–Fe (2.39 Å), 15.3 W–Fe (2.79 Å) and 5.1 W–Pt (2.91 Å) bonds per nm², for the two new faces together.", "The slab's two sides differ, so its energy and stress are their means, and any pair of numbers is in the order of the terminations.", "The slab is bare and stoichiometric. A learned potential (PET-OMat) chose its cut and starting positions, from which r²SCAN relaxed it, with its middle held. A reconstruction may have been missed, and no other thickness was tried.", "The values leave out spin–orbit coupling.", "The remaining notes are on the crystal's structure and ground state.", "r²SCAN puts the magnetic metals Cr, Fe and Co too low in energy beside many of their compounds, so one that has been made can seem unstable, most of all where that element is among its competing phases.", "The magnetic orders were compared without spin–orbit coupling, which is strong on W, and can change which is lowest.", "r²SCAN can give a metal moments that are too large, or that the real one lacks, and can choose the wrong order."], "values": {"mean_surface_energy_J_per_m2": 2.51, "work_function_eV": [4.94, 4.49], "mean_tensile_surface_stress_averaged_over_directions_N_per_m": 2.0, "outer_atoms_move_out_from_slab_middle_A": [{"Pt": -0.27}, {"Fe": -0.02}], "moment_within_spheres_of_topmost_atoms_μB": [{"Fe": 3.25, "W": 0.84}, {"Fe": 2.82, "W": 0.98}], "their_moment_within_spheres_in_the_crystal_μB": [{"Fe": 2.54, "W": 1.02}, {"Fe": 2.54, "W": 1.02}]}, "structure": {"cell": {"a": 6.724}, "sites": [["W", "4a", 0, 0, 0], ["Fe", "16e", 0.6258, 0.6258, 0.6258], ["Pt", "4c", 0.25, 0.25, 0.25]], "relaxed_in": "r²SCAN", "starting_structure": "a calculated one from the Alexandria database", "slab": {"atoms": 18, "thickness_A": 11.6, "surface_cell": {"a": 4.75, "b": 4.75, "gamma": 120.0}}}, "ground_state": {"method": "r²SCAN", "program": "dft", "energy_above_hull_meV_per_atom": 148, "magnetic_order": "ferrimagnetic"}, "run_times": {"this_property": ["The learned potential PET-OMat, first guess at the structure, which DFT may not use (6 atoms): 10 s on 4 vCPUs (AMD EPYC).", "The learned potential PET-OMat, screening and relaxations of candidate slabs, 3 runs (at most 96 atoms): from 48 s (1 face) to 1.9 min (7 faces) on 16 vCPUs, summing to 3.7 min.", "r²SCAN relaxation in a fixed cell, 7 runs (spin-polarised, cell with vacuum): from 47 s (18 atoms, 64 k-points, 5 steps) to 6.8 min (48 atoms, 32 k-points, 6 steps) on 16 vCPUs, summing to 21 min.", "r²SCAN single point, 11 runs (spin-polarised): from 20 s (18 atoms, 144 k-points, cell with vacuum) to 11 min (60 atoms, 54 k-points, cell with vacuum) on 16 vCPUs, summing to 45 min.", "r²SCAN single point, 3 runs (6 atoms, spin-polarised): from 4.6 min (2,448 k-points) to 8.4 min (3,024 k-points) on 4 vCPUs (Intel Xeon), summing to 18 min.", "Together these used 20 vCPU-hours.", "These runs were for 7 cuts of its faces together."]}}